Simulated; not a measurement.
{"material": "Fm-3m Ag(111) on Pmmn Ag₃Sn(100)", "family": "joints between two conductors", "design": {"substrate": "Ag3Sn", "film": "Ag", "fit": 1}, "method": "One abrupt interface between two stoichiometric slabs in vacuum, at 0 K, with the film strained to the substrate. Indices are on the axes of each space group's standard setting. Each crystal was relaxed beforehand in r²SCAN+rVV10 in VASP. The learned potential PET-MAD ranked its faces and endings, and with D3 chose the arrangement, and but for magnetic metals and some other magnets set the film's thinning and inner displacements and each slab's far face, which DFT holds as they are. r²SCAN+rVV10 in our DFT code (PAW, 480 eV, dipole correction) relaxed up to 6 Å on each side of the interface, and the same atoms of each slab alone, for up to three pairs of endings. The values are those of the pair with the highest work of separation less the cost of its two cuts, which is the potential's less what the bare slabs gain in DFT.", "check_against_measurements": {"summary": "The works were compared with published values for 30 pairs. The 6 pairs of solid elements, whose values rest on estimated surface energies, were 0.27 J/m² off (root mean square), but the 24 of a metal on a carbide, nitride or boride, mostly measured as liquid drops and then raised by 28% (the median by which the solid metals' calculated surface energies exceed their liquids' measured surface tensions), were 1.3 J/m² too high on average, and their differences hardly beat predicting none (1.15 against 1.26 J/m²). The work functions of 41 faces, nearly all of elements, were 0.31 eV off, and 0.11 eV too low on average. Works between other compounds, and the distance, are unchecked. About a fifth of the library was added after this comparison: most of its magnets, ordered alloys and semimetals, every crystal of over 24 atoms, and those with Pr, Nd or a noble gas.", "properties": {"work of separation": {"bar": "missed, with an error in a change of 1.18 J/m², against a bar of 0.45 and 1.44 for predicting no change", "least_change_taken_as_resolved": "1.45 J/m²"}, "contact potential": {"bar": "missed, with an error in a change of 0.41 eV, against a bar of 0.30 and 0.82 for predicting no change", "least_change_taken_as_resolved": "0.45 eV"}}}, "warnings": ["Nothing tests how far the two crystals would react in time, or whether this interface could be grown. Other faces, endings or oxygen contents can give very different values."], "substrate": {"formula": "Ag3Sn", "space_group": "Pmmn", "lattice_lengths_A": [4.764, 6.022, 5.165], "face": "(100)", "cells_in_the_ending": 1, "outer_planes_before_relaxing": "Ag₃Sn, Ag₃Sn at 2.4 Å", "on_the_relaxed_bare_face": "each element's outermost atom lies at a depth of 0.0 Å for Sn and 0.1 Å for Ag", "bare_work_function_eV": 4.62}, "film": {"formula": "Ag", "space_group": "Fm-3m", "lattice_lengths_A": [4.083, 4.083, 4.083], "face": "(111)", "cells_in_the_ending": 1, "outer_planes_before_relaxing": "Ag, Ag at 2.4 Å", "note": "The lattice lengths are the unstrained crystal's, and the bare levels the strained film's.", "bare_work_function_eV": 4.35}, "fit": "4 cells of Ag(111) on 1 of Ag₃Sn(100), with [1-21] along [001], in 31.1 Å² and 40 atoms; the film is strained by +4.3% and +3.3% in the plane and −2.9% along its normal", "values": {"work_of_separation_J_per_m2": 2.1, "shortest_distance_across_A": 2.89, "contact_potential_eV": -0.27}, "standard_errors": {}, "definitions": {"work_of_separation_J_per_m2": "The energy to part the interface into two relaxed slabs, with the film still strained.", "shortest_distance_across_A": "The shortest distance between an atom of the substrate and one of the film.", "contact_potential_eV": "The film's work function less the substrate's, on the bare faces that join."}, "search": ["the learned potential PET-MAD, with D3's dispersion, relaxed 32 placings, and has a work of separation of 2.25 J/m² for this one", "Ag₃Sn ends, before relaxing and in one cell of its face, in Ag₃Sn, Ag₃Sn at 2.4 Å"], "other_endings": [], "bonding": "shortest distance across 2.89 Å (Ag–Ag, the film's atom first); contacts within 1.17 times their covalent radii and 0.7 Å of both atoms' shortest: Ag–Ag 28.9 per nm² at 2.89–2.91 Å, Ag–Sn 9.6 per nm² at 2.89–2.90 Å", "structure": {"cell_A": [[5.165, 0.0, 0.0], [0.0, 6.022, 0.0], [0.0, 0.0, 34.56]], "symbols": "Ag Ag Ag Sn Ag Ag Ag Sn Ag Ag Ag Sn Ag Ag Ag Sn Ag Ag Ag Sn Ag Ag Ag Ag Ag Ag Ag Ag Ag Ag Ag Ag Ag Ag Ag Ag Ag Ag Ag Ag", "substrate_atoms": 20, "positions_from_the_learned_potential_A": [[0.9, 3.01, 6.91], [3.45, 4.54, 6.92], [3.45, 1.49, 6.92], [0.9, 0.0, 6.66], [4.31, 0.0, 9.27], [1.71, 4.56, 9.26], [1.71, 1.46, 9.26], [4.27, 3.01, 9.28], [0.89, 3.01, 11.67], [3.42, 4.52, 11.67], [3.42, 1.51, 11.67], [0.87, 0.0, 11.67], [4.26, 6.02, 14.05], [1.71, 4.52, 14.05], [1.72, 1.49, 14.05], [4.27, 3.01, 14.04], [0.88, 3.01, 16.43], [3.44, 4.49, 16.43], [3.44, 1.53, 16.43], [0.88, 6.02, 16.45], [5.12, 1.5, 27.9], [1.69, 1.5, 25.62], [0.83, 3.0, 23.34], [5.14, 1.5, 21.05], [1.72, 1.52, 18.77], [5.12, 4.51, 27.9], [1.69, 4.51, 25.62], [0.83, 6.01, 23.34], [5.14, 4.51, 21.05], [1.72, 4.49, 18.77], [2.54, 3.0, 27.9], [4.27, 3.0, 25.62], [3.41, 4.51, 23.34], [2.56, 3.01, 21.05], [4.29, 3.01, 18.76], [2.54, 6.01, 27.9], [4.27, 6.01, 25.62], [3.41, 1.5, 23.34], [2.56, 6.02, 21.05], [4.28, 6.02, 18.76]], "relaxed_positions_A": [[0.9, 3.01, 6.91], [3.45, 4.54, 6.92], [3.45, 1.49, 6.92], [0.9, 0.0, 6.66], [4.31, 0.0, 9.27], [1.71, 4.56, 9.26], [1.71, 1.46, 9.26], [4.27, 3.01, 9.28], [0.89, 3.01, 11.67], [3.42, 4.52, 11.67], [3.42, 1.51, 11.67], [0.87, 0.0, 11.67], [4.26, 6.02, 14.07], [1.72, 4.53, 14.07], [1.72, 1.49, 14.07], [4.27, 3.01, 14.08], [0.88, 3.01, 16.46], [3.43, 4.5, 16.47], [3.42, 1.52, 16.47], [0.85, 6.02, 16.5], [5.13, 1.5, 27.9], [1.69, 1.5, 25.62], [0.83, 3.01, 23.34], [5.14, 1.5, 21.06], [1.72, 1.53, 18.8], [5.13, 4.51, 27.9], [1.69, 4.51, 25.62], [0.83, 6.02, 23.34], [5.14, 4.51, 21.06], [1.72, 4.49, 18.8], [2.54, 3.01, 27.9], [4.27, 3.0, 25.62], [3.41, 4.51, 23.34], [2.57, 3.01, 21.07], [4.29, 3.01, 18.79], [2.54, 6.02, 27.9], [4.27, 6.01, 25.62], [3.41, 1.5, 23.34], [2.56, 6.02, 21.06], [4.27, 6.02, 18.8]], "largest_force_eV_per_A": 0.019}, "run_times": ["structure search with the learned potential PET-MAD and D3 (40 atoms): 68 s on 16 vCPUs (AMD EPYC).", "r²SCAN+rVV10 relaxation of a slab in our DFT code, 3 runs (20 to 40 atoms): 33 to 76 s each on 16 vCPUs (AMD EPYC).", "r²SCAN+rVV10 single point of a slab in our DFT code, 3 runs (20 to 40 atoms): 16 to 64 s each on 16 vCPUs (AMD EPYC)."]}